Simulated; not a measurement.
{"layers_of": "Me-amd", "formula": "C4H9N2", "series": "Only the coverage changes.", "abbreviations": {"Me-amd": "N,N'-dimethylacetamidinate, C4H9N2"}, "face": "ScSi(010)", "about": "Part of a network of reactions for the thermal atomic layer deposition of ScSi on itself. The slab was cut from the crystal at rev-vdW-DF2's lattice (a = 3.975, b = 9.870, c = 3.658 Å), and is 7.6 Å thick, with its lowest 50% of atoms held and Sc and Si outermost. In rev-vdW-DF2 it had the lowest surface energy of 26 endings of 9 low-index faces that aren't polar, each in its smallest cell, at chemical potentials midway between those of the film's equilibria with its two neighbouring solids. In rev-vdW-DF2's tests of this slab with Cl, CO and an adatom, a finer k-mesh than the energies' moved an energy of adsorption by up to 0.01 eV (0.6%), a wider cell (where the site was the same) by 0.007 eV (0.3%), and more held layers by 0.02 eV (1.1%), where the percentages are of those energies' mean size. Its low work function can bring the program's warning of density in the vacuum, but 7.5 Å more vacuum moved the energies of HN(CH₃)₂, CH₃ and Br by at most 0.001 eV (0.1% of their binding).", "method": "Plane-wave PAW DFT in our DFT code. rev-vdW-DF2 made the structures and vibrations, from starts that learned potentials proposed, and r²SCAN+rVV10, optB88-vdW and RPBE are single points on those structures. optB88-vdW is close kin to rev-vdW-DF2, so their agreement shows little. RPBE has no dispersion, so it binds large fragments too weakly, to the slab and to each other. A star marks what is adsorbed. Energies are electronic, with no zero-point energy unless they say so. PET-MAD ran with D3 dispersion. The slab is Sc44Si44, with its lowest 44 atoms held, in a cell of 1.60 nm² by 27.5 Å, with a dipole correction. Its k-mesh is 2×2 shifted for structures and 2×2 shifted for energies, which are extrapolated from a Gaussian smearing of 0.2 eV. Each energy had a search for lower electronic states. rev-vdW-DF2's also tested for a magnet, and the other methods have spin only where it found one. Each layer is the lowest that was found with every copy whole and touching the slab, and with no atom of the slab over about 1.8 Å from its site. It has to repeat with the cell, so an order that doesn't fit is missed. Copies may not come within bonding distance, of about 1.25 single bonds, except by metal, Si or B atoms, or as bare P. Nothing here tests a layer against breaking up, or against a compound of the film. The cell holds only a few copies, and some counts can't pack evenly in it. So where the binding jumps, and by how much, depends on the cell as well as on the ligand. ", "known_errors": ["Against 9 binding energies of H, O and small molecules on Ru, Rh and Ir, derived from measurements, the mean absolute error was 0.33 eV (29% of the mean size) in rev-vdW-DF2, 0.49 (43%) in r²SCAN+rVV10, 0.33 (29%) in optB88-vdW and 0.29 (25%) in RPBE. In rev-vdW-DF2, all of them were too strong. RPBE's error is mostly that of NH₃ and two alkanes, which it binds too weakly or not at all. In rev-vdW-DF2, 7 differences between them of over 0.2 eV (0.61 on average) were 25% off, and 100% had the right sign. So rev-vdW-DF2 missed our pass mark (0.2 eV and 25%, with differences under 50% off and 85% right in sign). Trends between faces are barely tested. No measured case had a halogen, a precursor or a large ligand, or was on Mo or a compound.", "Against the 7 densest layers seen in vacuum on Ru and Rh, the mean absolute error was 0.10 of a layer (17% of the mean size) in rev-vdW-DF2, 0.14 (23%) in r²SCAN+rVV10, 0.10 (17%) in optB88-vdW and 0.08 (14%) in RPBE. Ours end where one more molecule binds by under 30 kT, partly at assumed temperatures, and Cl's and Br's were 56% and 31% too dense in rev-vdW-DF2, though slow sticking may limit the measured ones. Against 2 measured falls of binding with coverage on Ru, the mean absolute error was 0.18 eV (41% of the mean size) in rev-vdW-DF2, 0.15 (34%) in r²SCAN+rVV10, 0.18 (40%) in optB88-vdW and 0.07 (16%) in RPBE. So rev-vdW-DF2 met our pass mark (20% in the layers, and 0.2 eV and 50% in the falls). No measured case was of a large ligand, or on Mo or a compound.", "For 42 random fragments and faces, a search twice as long from another seed differed by 0.010 eV a copy on average over 216 counts (4% of their mean change with coverage), and 0.24 at worst, where no atom of the slab had moved by over 0.8 Å. Where one had, it was 0.037 eV a copy on average over 69 counts (11% of their mean change with coverage), and 0.23 at worst.", "In 54 random cases with no spin in the narrower cells, VASP's r²SCAN+rVV10 gave the changes in a copy's mean energy with coverage within 0.011 eV of this program's on average (2.4% of their mean size), and 0.05 eV at worst."], "search": "At each count the learned potential PET-MAD began 48 to 96 relaxations, of ordered and random arrangements and of changes to the lowest. Another learned potential also ranked the lowest, with short anneals. DFT relaxed up to 4 of each count, and a lower one may exist.", "reaction": "4 CH4(g) + 2 NH3(g) → Me-amd* + 6.5 H2(g)", "how_to_read": "A further copy's energy is the mean for those added since the row before. Structures have z from the clean slab's highest atom, and leave out H. Distances between copies leave out H.", "clean_face_in_rev-vdW-DF2": {"sides_Å": [[13.55, 0.0], [-4.03, 11.8]], "repeats_of_its_smallest_cell": 11, "work_function_eV": 2.94, "highest_atoms_Å": "Si 5.81 9.12 -2.07; Si 8.15 5.90 -2.07; Si 10.48 2.68 -2.07; Si 0.52 10.20 -2.07; Si 2.85 6.98 -2.07; Si 5.18 3.76 -2.07; Si 7.52 0.54 -2.07; Si -2.44 8.05 -2.07; Si -0.11 4.83 -2.07; Si 2.22 1.61 -2.07; Si 8.78 11.27 -2.07; Si 4.33 8.05 -0.40; Si 6.67 4.83 -0.40; Si 9.00 1.61 -0.40; Si -0.96 9.12 -0.40; Si 1.37 5.90 -0.40; Si 3.70 2.68 -0.40; Si 2.00 11.27 -0.40; Si 9.63 6.98 -0.40; Si 11.96 3.76 -0.40; Si 0.74 0.54 -0.40; Si 7.30 10.19 -0.40; Sc 6.98 7.51 0.00; Sc 9.31 4.29 0.00; Sc 11.65 1.07 0.00; Sc 1.69 8.59 0.00; Sc 4.02 5.37 0.00; Sc 6.35 2.15 0.00; Sc 4.65 10.73 0.00; Sc -1.28 6.44 0.00; Sc 1.06 3.22 0.00; Sc 3.39 0.00 0.00; Sc 9.94 9.66 0.00"}, "layers": [{"copies": 1, "per_nm²": 0.6, "each_further_copy_eV": {"rev-vdW-DF2": 2.0, "r²SCAN+rVV10": 2.48, "optB88-vdW": 1.77, "RPBE": 3.74, "range": "1.97 eV, 79% of their mean size (0.71 eV without RPBE)", "signs": "agree"}, "in_rev-vdW-DF2": {"copies_by_their_bonds": {"N to 1 Sc (×2)": 1}, "bonds_to_the_slab_Å": {"N–Sc": "2.17"}, "mean_bader_charge_e": -0.75, "work_function_eV": 2.63, "largest_move_of_a_slab_atom_Å": 0.17, "structure_Å": "C 3.56 5.03 2.99; N 4.57 5.76 2.24; C 5.50 6.44 2.91; C 5.47 6.41 4.42; N 6.44 7.12 2.24; C 7.46 7.85 2.98"}}, {"copies": 2, "per_nm²": 1.3, "each_further_copy_eV": {"rev-vdW-DF2": 1.93, "r²SCAN+rVV10": 2.42, "optB88-vdW": 1.66, "RPBE": 3.81, "range": "2.15 eV, 88% of their mean size (0.76 eV without RPBE)", "signs": "agree"}, "mean_of_all_copies_eV": {"rev-vdW-DF2": 1.96, "r²SCAN+rVV10": 2.45, "optB88-vdW": 1.72, "RPBE": 3.78}, "in_rev-vdW-DF2": {"copies_by_their_bonds": {"N to 1 Sc (×2)": 2}, "bonds_to_the_slab_Å": {"N–Sc": "2.18"}, "to_the_nearest_other_copy_Å": "3.84", "mean_bader_charge_e": -0.76, "work_function_eV": 2.42, "largest_move_of_a_slab_atom_Å": 0.17, "structure_Å": "C 3.45 5.12 2.98; N 4.51 5.81 2.24; C 5.46 6.47 2.91; C 5.47 6.51 4.42; N 6.42 7.12 2.24; C 7.44 7.82 3.01; C 2.25 8.84 2.98; N 1.20 8.14 2.24; C 0.26 7.46 2.91; C 0.25 7.42 4.42; N -0.70 6.82 2.24; C -1.73 6.12 3.01"}}, {"copies": 3, "per_nm²": 1.9, "each_further_copy_eV": {"rev-vdW-DF2": 1.84, "r²SCAN+rVV10": 2.37, "optB88-vdW": 1.52, "RPBE": 3.93, "range": "2.41 eV, 100% of their mean size (0.85 eV without RPBE)", "signs": "agree"}, "mean_of_all_copies_eV": {"rev-vdW-DF2": 1.92, "r²SCAN+rVV10": 2.43, "optB88-vdW": 1.65, "RPBE": 3.83}, "in_rev-vdW-DF2": {"copies_by_their_bonds": {"N to 1 Sc (×2)": 3}, "bonds_to_the_slab_Å": {"N–Sc": "2.17 to 2.18"}, "to_the_nearest_other_copy_Å": "3.82 to 4.01", "mean_bader_charge_e": -0.76, "work_function_eV": 2.3, "largest_move_of_a_slab_atom_Å": 0.17, "structure_Å": "C 3.53 5.04 2.99; N 4.55 5.77 2.25; C 5.46 6.49 2.91; C 5.45 6.57 4.42; N 6.41 7.15 2.24; C 7.37 7.93 3.00; C 5.90 1.72 2.98; N 6.89 2.50 2.24; C 7.81 3.20 2.91; C 7.82 3.23 4.42; N 8.75 3.88 2.24; C 9.75 4.61 3.01; C 1.19 8.35 3.01; N 2.22 9.04 2.25; C 3.13 9.76 2.91; C 3.04 9.82 4.42; N 4.07 10.43 2.25; C 5.03 11.25 2.98"}}, {"copies": 4, "per_nm²": 2.5, "each_further_copy_eV": {"rev-vdW-DF2": 1.98, "r²SCAN+rVV10": 2.47, "optB88-vdW": 1.68, "RPBE": 4.11, "range": "2.43 eV, 95% of their mean size (0.79 eV without RPBE)", "signs": "agree"}, "mean_of_all_copies_eV": {"rev-vdW-DF2": 1.94, "r²SCAN+rVV10": 2.44, "optB88-vdW": 1.66, "RPBE": 3.9}, "in_rev-vdW-DF2": {"copies_by_their_bonds": {"N to 1 Sc (×2)": 4}, "bonds_to_the_slab_Å": {"N–Sc": "2.17 to 2.20"}, "to_the_nearest_other_copy_Å": "3.43 to 3.69", "mean_bader_charge_e": -0.76, "work_function_eV": 2.17, "largest_move_of_a_slab_atom_Å": 0.2, "structure_Å": "C 3.04 -0.41 2.94; N 4.03 0.38 2.23; C 4.99 1.02 2.91; C 5.08 0.92 4.42; N 5.91 1.74 2.26; C 6.94 2.41 3.03; C 2.08 9.05 2.98; N 1.11 8.24 2.25; C 0.21 7.52 2.92; C 0.21 7.48 4.43; N -0.72 6.82 2.26; C -1.66 6.02 3.03; C 9.95 9.16 2.99; N 9.32 10.24 2.22; C 8.55 11.12 2.89; C 8.40 10.94 4.38; N 7.93 12.11 2.24; C 7.09 13.03 3.01; C 0.76 2.77 2.96; N 1.70 3.61 2.24; C 2.61 4.31 2.91; C 2.64 4.31 4.42; N 3.54 5.02 2.25; C 4.53 5.75 3.02"}}, {"copies": 5, "per_nm²": 3.1, "each_further_copy_eV": {"rev-vdW-DF2": 1.98, "r²SCAN+rVV10": 2.41, "optB88-vdW": 1.63, "RPBE": 4.7, "range": "3.07 eV, 115% of their mean size (0.78 eV without RPBE)", "signs": "agree"}, "mean_of_all_copies_eV": {"rev-vdW-DF2": 1.95, "r²SCAN+rVV10": 2.43, "optB88-vdW": 1.65, "RPBE": 4.06}, "in_rev-vdW-DF2": {"copies_by_their_bonds": {"N to 1 Sc (×2)": 5}, "bonds_to_the_slab_Å": {"N–Sc": "2.18 to 2.19"}, "to_the_nearest_other_copy_Å": "3.27 to 3.38", "mean_bader_charge_e": -0.76, "work_function_eV": 2.09, "largest_move_of_a_slab_atom_Å": 0.23, "structure_Å": "C 9.91 4.66 3.06; N 8.89 3.98 2.27; C 7.92 3.33 2.92; C 7.89 3.37 4.43; N 7.00 2.66 2.23; C 5.92 1.97 2.93; C 0.50 2.98 3.01; N 1.55 3.62 2.25; C 2.51 4.28 2.91; C 2.48 4.30 4.42; N 3.46 4.92 2.23; C 4.54 5.58 2.93; C 7.18 12.94 3.01; N 8.05 12.07 2.23; C 8.77 11.15 2.89; C 8.74 11.16 4.41; N 9.53 10.27 2.23; C 10.39 9.35 2.98; C -0.98 12.13 2.98; N -0.25 11.11 2.24; C 0.35 10.11 2.90; C 0.27 10.00 4.40; N 1.05 9.18 2.23; C 1.65 8.08 2.99; C 4.08 10.90 2.96; N 5.01 10.04 2.23; C 5.74 9.14 2.90; C 5.68 9.09 4.42; N 6.50 8.25 2.25; C 7.30 7.33 3.04"}}, {"copies": 6, "per_nm²": 3.8, "each_further_copy_eV": {"rev-vdW-DF2": 3.89, "r²SCAN+rVV10": 4.21, "optB88-vdW": 3.57, "RPBE": 7.47, "range": "3.90 eV, 82% of their mean size (0.64 eV without RPBE)", "signs": "agree"}, "mean_of_all_copies_eV": {"rev-vdW-DF2": 2.27, "r²SCAN+rVV10": 2.73, "optB88-vdW": 1.97, "RPBE": 4.63}, "in_rev-vdW-DF2": {"copies_by_their_bonds": {"N to 1 Sc (×2)": 4, "C to 1 Sc; N to 1 Sc (×2)": 2}, "bonds_to_the_slab_Å": {"C–Sc": "2.78 to 2.79", "N–Sc": "2.15 to 2.31"}, "to_the_nearest_other_copy_Å": "2.67 to 3.21", "mean_bader_charge_e": -0.75, "work_function_eV": 2.13, "largest_move_of_a_slab_atom_Å": 0.52, "structure_Å": "C -1.84 6.04 2.88; N -0.95 6.98 2.23; C -0.44 7.98 2.97; C -0.78 8.03 4.45; N 0.38 8.86 2.41; C 0.86 9.95 3.23; C 6.89 1.81 2.92; N 5.66 1.60 2.18; C 4.59 1.22 2.88; C 4.67 1.23 4.39; N 3.51 0.78 2.23; C 2.29 0.56 2.98; C 0.51 3.55 2.91; N 1.74 3.77 2.18; C 2.82 4.15 2.88; C 2.74 4.14 4.39; N 3.90 4.59 2.23; C 5.12 4.80 2.98; C 10.12 9.22 2.86; N 9.38 10.26 2.17; C 8.77 11.21 2.89; C 8.78 11.15 4.40; N 8.17 12.24 2.28; C 7.59 13.27 3.14; C 9.34 3.91 3.14; N 8.76 4.93 2.28; C 8.15 5.96 2.89; C 8.14 6.02 4.40; N 7.55 6.91 2.17; C 6.80 7.95 2.86; C 2.51 7.22 3.23; N 3.00 8.31 2.41; C 3.81 9.19 2.97; C 4.15 9.14 4.45; N 4.32 10.19 2.23; C 5.21 11.13 2.88"}}, {"copies": 7, "per_nm²": 4.4, "each_further_copy_eV": {"rev-vdW-DF2": 6.92, "r²SCAN+rVV10": 7.51, "optB88-vdW": 6.61, "RPBE": 8.85, "range": "2.24 eV, 30% of their mean size (0.90 eV without RPBE)", "signs": "agree"}, "mean_of_all_copies_eV": {"rev-vdW-DF2": 2.93, "r²SCAN+rVV10": 3.41, "optB88-vdW": 2.64, "RPBE": 5.23}, "in_rev-vdW-DF2": {"copies_by_their_bonds": {"C to 1 Sc; H to 1 Sc; N to 1 Sc (×2)": 3, "C to 1 Sc; N to 1 Sc": 3, "C to 1 Sc; N to 1 Sc (×2)": 1}, "bonds_to_the_slab_Å": {"C–Sc": "2.55 to 2.82", "H–Sc": "2.11 to 2.23", "N–Sc": "2.09 to 2.20"}, "to_the_nearest_other_copy_Å": "2.93 to 3.05", "mean_bader_charge_e": -0.7, "work_function_eV": 2.86, "largest_move_of_a_slab_atom_Å": 0.46, "structure_Å": "C -2.00 6.33 2.63; N -0.83 7.01 2.10; C 0.06 7.59 2.88; C -0.08 7.51 4.38; N 1.10 8.22 2.32; C 2.15 8.74 3.18; C -0.97 4.37 5.31; N -0.49 4.11 3.98; C 0.65 3.49 3.83; C 1.44 3.06 5.06; N 1.11 3.16 2.58; C 2.24 2.25 2.63; C 4.51 10.37 2.62; N 5.62 11.07 2.03; C 6.57 11.56 2.81; C 6.46 11.47 4.32; N 7.63 12.14 2.25; C 8.72 12.55 3.12; C 5.84 3.71 2.66; N 6.33 2.34 2.66; C 6.41 1.79 3.91; C 5.84 2.59 5.08; N 6.91 0.60 4.08; C 6.87 -0.01 5.39; C 6.97 8.05 2.69; N 5.95 7.23 2.08; C 5.00 6.69 2.84; C 5.06 6.81 4.35; N 3.98 6.06 2.25; C 2.89 5.61 3.11; C 9.85 2.81 2.64; N 9.24 4.13 2.58; C 8.99 4.65 3.82; C 9.02 3.70 5.01; N 8.76 5.93 3.97; C 8.63 6.46 5.31; C -3.85 9.19 2.92; N -2.89 9.99 2.19; C -1.91 10.58 2.88; C -1.95 10.60 4.39; N -0.92 11.17 2.22; C 0.22 11.62 3.00"}}, {"copies": 8, "per_nm²": 5.0, "each_further_copy_eV": {"rev-vdW-DF2": 8.26, "r²SCAN+rVV10": 8.66, "optB88-vdW": 8.11, "RPBE": 12.67, "range": "4.56 eV, 48% of their mean size (0.55 eV without RPBE)", "signs": "agree"}, "mean_of_all_copies_eV": {"rev-vdW-DF2": 3.6, "r²SCAN+rVV10": 4.07, "optB88-vdW": 3.32, "RPBE": 6.16}, "in_rev-vdW-DF2": {"copies_by_their_bonds": {"C to 1 Sc; H to 1 Sc; N to 1 Sc (×2)": 2, "N to 1 Sc (×2)": 2, "C to 1 Sc (×2); H to 1 Sc; N to 1 Sc (×2)": 1, "C to 1 Sc; H to 1 Sc; N to 1 Sc": 1, "C to 1 Sc; H to 2 Sc; N to 1 Sc": 1, "N to 1 Sc": 1}, "bonds_to_the_slab_Å": {"C–Sc": "2.52 to 2.72", "H–Sc": "2.13 to 2.29", "N–Sc": "2.07 to 2.33"}, "to_the_nearest_other_copy_Å": "2.67 to 2.82", "mean_bader_charge_e": -0.72, "work_function_eV": 2.88, "largest_move_of_a_slab_atom_Å": 0.7, "structure_Å": "C -1.34 5.46 2.83; N -0.53 6.43 2.14; C 0.26 7.28 2.78; C 0.28 7.51 4.27; N 1.03 8.06 2.02; C 2.00 8.93 2.62; C 8.27 -1.16 2.72; N 9.29 -0.38 2.09; C 10.13 0.37 2.79; C 10.02 0.45 4.29; N 11.08 0.97 2.10; C 12.05 1.85 2.69; C 1.18 4.95 5.96; N 1.12 4.81 4.52; C 1.07 3.62 4.02; C 0.87 2.45 4.99; N 1.21 3.36 2.67; C 1.76 2.04 2.47; C 8.01 2.89 2.45; N 9.29 3.48 2.76; C 9.53 3.52 4.11; C 8.44 3.13 5.12; N 10.69 3.90 4.56; C 10.92 4.04 5.98; C 4.84 3.42 2.48; N 5.35 2.06 2.50; C 5.47 1.58 3.77; C 4.72 2.27 4.91; N 6.22 0.54 4.02; C 6.26 -0.03 5.34; C -4.65 10.75 3.74; N -3.67 10.83 2.68; C -2.42 11.05 3.04; C -1.96 11.16 4.48; N -1.49 11.14 2.07; C -0.14 11.03 2.55; C 6.75 8.85 2.99; N 5.88 8.00 2.22; C 4.93 7.32 2.85; C 4.69 7.49 4.34; N 4.21 6.42 2.17; C 3.12 5.82 2.91; C 11.10 8.36 3.26; N 9.97 8.08 2.39; C 9.15 7.17 2.91; C 9.30 6.81 4.38; N 8.17 6.62 2.19; C 7.28 5.75 2.94"}}], "denser_layers": "The search stopped once further copies bound over 3.5 eV more weakly than a lone one on PET-MAD. Beyond 6 in the cell further copies bind over 3.5 eV more weakly than a lone one in rev-vdW-DF2, so those rows are forced packings. A real layer may saturate well before that.", "whether_the_methods_agree_on_further_copies": {"margin_eV": 0.05, "on_each_member's_sign": {"agree": 8, "disagree": 0}, "on_each_pair's_order": {"agree": 19, "disagree": 6, "too_close_to_tell": 3}}, "run_times": ["a search for a fragment's layers with the learned potential PET-MAD (208 atoms): 5,184 s on 16 vCPUs (Intel Xeon).", "anneals by molecular dynamics, and relaxations with a learned potential, and not DFT, 8 runs (103 to 208 atoms): 102 to 202 s each on one shared H100.", "relaxations with a learned potential, and not DFT, 8 runs (103 to 208 atoms): 1 to 6 s each on one shared H100.", "rev-vdW-DF2 relaxation of a slab in our DFT code, 32 runs (88 to 208 atoms): 58 to 1,819 s each on 16 vCPUs (AMD EPYC, Intel Xeon).", "rev-vdW-DF2 single point on a slab in our DFT code, with a search for lower electronic states, 10 runs (88 to 208 atoms): 34 to 1,186 s each on 16 vCPUs (AMD EPYC, Intel Xeon).", "r²SCAN+rVV10 single point on a slab in our DFT code, with a search for lower electronic states, 9 runs (88 to 208 atoms): 134 to 457 s each on 16 vCPUs (AMD EPYC, Intel Xeon).", "optB88-vdW single point on a slab in our DFT code, with a search for lower electronic states, 9 runs (88 to 208 atoms): 49 to 272 s each on 16 vCPUs (AMD EPYC, Intel Xeon).", "RPBE single point on a slab in our DFT code, with a search for lower electronic states, 9 runs (88 to 208 atoms): 37 to 180 s each on 16 vCPUs (AMD EPYC, Intel Xeon)."]}